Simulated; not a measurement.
{"formula": "K2SrU2O7", "space_group": "I4/mmm", "property": "magnetic ordering temperature, exchange couplings and magnons", "method": {"name": "r²SCAN+U (U = 1 eV on uranium) fit to collinear orders' energies, with a classical Monte Carlo", "program": "The DFT code and UppASD 6.0.2", "known_error": "Our tests had too few crystals with such spins to give its error."}, "notes": ["The couplings are from the energies of collinear orders, with the relaxed crystal held. 13 runs were made, in cells of up to 24 atoms. The k-meshes have 24 to 49 points.", "The Curie–Weiss temperature is much rougher than an ordering temperature, and can have the wrong sign where couplings compete.", "With the same couplings, quantum spins S would have mean-field and Curie–Weiss temperatures (S + 1)/S times as large as these classical ones.", "With a U the couplings and magnons may still be too strong. Classical spins order too low, which can hide that in the temperature.", "The remaining notes are on the crystal's structure and ground state.", "The ground state's moments on uranium are the spins alone, without the orbital moments that spin–orbit coupling brings. The real moments on uranium, and their order, may be quite different, or they may vanish.", "In our tests on UO₂, CeO₂ and CeF₃, the gap in r²SCAN+U was about 1 to 3 eV too narrow (against the measured gaps in Chen and Kaltsoyannis, J. Phys. Chem. C 126, 11426, 2022; Lukens et al., Chemical Science, 2023; and Itoh et al., Journal of Luminescence, 2009).", "With spin–orbit coupling a gap in r²SCAN+U is usually too narrow, so it needn't be nearer the real one than the gap without.", "r²SCAN+U can choose the wrong magnetic order, or give one to a crystal that really has none."], "caution": "Some of these results are doubtful; see the notes after them.", "structure": {"cell": {"a": 4.338, "c": 22.082}, "sites": [["K", "4e", 0, 0, 0.1935], ["Sr", "2a", 0, 0, 0], ["U", "4e", 0, 0, 0.4026], ["O", "2b", 0, 0, 0.5], ["O", "4e", 0, 0, 0.3125], ["O", "8g", 0, 0.5, 0.0848]], "relaxed_in": "r²SCAN+U (U = 1 eV on uranium)", "starting_structure": "a calculated one from the Alexandria database"}, "values": {"neel_temperature_K": null}, "ground_state": {"method": "r²SCAN+U", "program": "dft", "energy_above_hull_meV_per_atom": 34, "magnetic_order": "antiferromagnetic"}, "notes_on_the_results": {"notes": ["Because of the f moments of U, none of the figures below is given as a value.", "They are fitted to E = −Σ J e·e over pairs of unit vectors, so a positive J favours parallel spins. There are 6 couplings, out to 7.5 Å, which take in those of longer bonds. The fit misses the energies by 0.00 meV per spin, where those energies span 8.2 meV per spin. The spins are U 1.0 μB, by the orders' net moments. Spin–orbit coupling is left out, and the functional describes the f moments of U badly, so what follows may be far from the truth.", "The chief couplings in meV, each with the first atom's number of such neighbours and how their spins lie: U–U −4.00 (1 at 4.30 Å, opposed), −1.05 (4 at 4.34 Å, opposed), −0.02 (4 at 6.11 Å, parallel), 0.00 (4 at 6.13 Å, parallel), +0.01 (4 at 7.40 Å, half opposed), 0.00 (4 at 7.49 Å, opposed).", "All of one atom's couplings add up to: U +8.10 meV. In such a sum each counts as positive where it favours this order. In the model, parallel spins lie 8.2 meV per spin above this order, with the structure held.", "In the model this order is stable against every small turn, so no spiral, canting or other order lies lower.", "In a classical Monte Carlo (UppASD) it orders at 12 K, against 31 K in mean field. In one direction its order has next to no stiffness, since its layers or chains are hardly coupled or since couplings cancel, and a lone layer or chain of such spins never quite orders. So the Monte Carlo's figure is only an estimate: the temperature at which the order spreads across the finite sample that was simulated, or across one of its layers. Whether and where the real crystal orders would depend on its anisotropy and on quantum fluctuations, which are left out. The Curie–Weiss temperature is −32 K for these classical spins.", "Magnons, by UppASD's linear spin-wave theory without anisotropy: their band is 16 meV wide, and long waves travel at 5.4 km/s in the fastest direction. The long waves' speed in the slowest direction couldn't be settled."]}, "run_times": {"this_property": ["r²SCAN+U single point, 9 runs (spin-polarised): from 46 s (12 atoms, 49 k-points) to 3.3 min (24 atoms, 24 k-points) on 4 vCPUs (Intel Xeon), summing to 17 min.", "r²SCAN+U single point, 4 runs (24 atoms, 36 k-points, spin-polarised): 23 to 63 s each on 16 vCPUs, summing to 2.4 min.", "UppASD, classical Heisenberg Monte Carlo temperature scan with the model's ground state and spin waves (4 spins and 42 couplings per cell, supercells of some thousands of spins): 36 s on 16 vCPUs (AMD EPYC).", "Together these used 2.0 vCPU-hours."]}}